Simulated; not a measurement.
{"formula": "Er3FeGe3", "space_group": "Cmcm", "property": "Bader charges", "method": {"name": "r²SCAN, with Bader's analysis of the density", "program": "our DFT code", "known_error": "In our tests on ten compounds of lanthanides with 4f in the core, our DFT code's charge on the lanthanide was 0.03 to 0.08 e higher than VASP's, and no other element's differed by more."}, "notes": ["Sites are numbered by element in the order of the structure's list, and are given only where an element's atoms differ by 0.05 e or more.", "A Bader charge is not an oxidation state: in a salt it's usually smaller, and in an alloy it also counts how the atoms share the space.", "Our own script averages the atoms' charges, and gives any maximum of the density on a bond between two like atoms of a non-metal or metalloid to those atoms.", "Electrons between the atoms, as in an electride, count as an atom's unless the density has a maximum there.", "The remaining notes are on the crystal's structure and ground state.", "A real form can lie above another if it is made at high pressure or temperature. DFT can also misrank two forms, as r²SCAN puts rutile above anatase, and hcp Co above bcc.", "Er is calculated as trivalent, with its 4f electrons held in the core, so their moment and levels are left out. Its PAW file is pslibrary's, regenerated with an added f projector that was set by agreement with VASP.", "r²SCAN puts the magnetic metals Cr, Fe and Co too low in energy beside many of their compounds, so one that has been made can seem unstable, most of all where that element is among its competing phases.", "r²SCAN can give a metal moments that are too large, or that the real one lacks, and can choose the wrong order."], "caution": "The crystal's structure or ground state is in some doubt; see the notes after the results.", "values": {"mean_charges_e": {"Er": 1.46, "Fe": -0.25, "Ge": -1.38}, "charges_of_unlike_sites_e": {"Ge1": -1.53, "Ge2": -1.31}, "mean_basin_volumes_Å3": {"Er": 17.1, "Fe": 18.1, "Ge": 24.5}}, "structure": {"cell": {"a": 4.082, "b": 10.41, "c": 13.449}, "sites": [["Er", "4c", 0, 0.0073, 0.25], ["Er", "8f", 0, 0.2876, 0.1016], ["Fe", "4a", 0, 0, 0], ["Ge", "4c", 0, 0.7291, 0.25], ["Ge", "8f", 0, 0.4257, 0.5923]], "relaxed_in": "r²SCAN", "starting_structure": "a calculated one from the Materials Project"}, "ground_state": {"method": "r²SCAN", "program": "our DFT code", "energy_above_hull_meV_per_atom": 89, "magnetic_order_without_4f_moments": "ferromagnetic", "kind_of_order_is_decided_in_this_method": false}, "notes_on_the_results": {"notes": ["The remaining notes are on the crystal's structure and ground state.", "Another structure of this formula, one built by analogy with a form of Er₃FeSi₃, in space group C2/m, lies 63 meV per atom below the crystal.", "The magnetic order is undecided, since the lowest states are too close to rank with confidence."]}, "run_times": {"this_property": ["Our DFT code, r²SCAN single point with Bader charges (14 atoms, 320 k-points, spin-polarised): 70 s on 16 vCPUs (AMD EPYC)."]}}